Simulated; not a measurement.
{"formula": "La6CrGe2S14", "space_group": "P1", "property": "lattice thermal conductivity", "of": {"temperature_K": 300}, "method": {"name": "the phonons' Boltzmann equation with three-phonon, four-phonon and isotope scattering but none by spins, and wave-like tunnelling between branches, on forces from r²SCAN", "program": "The DFT code, phono3py 4.13 and FourPhonon 1.3, with our own scripts for the force constants", "known_error": "In our test of r²SCAN near 300 K on 44 crystals that are bonded in three dimensions, it lay typically 13% above single crystals' measured values and 50% above polycrystals', and one in ten was off by a factor of 2. None of those was a metal or a magnet, or held hydrogen."}, "notes": ["The crystal is taken as perfectly ordered, and any mixing of its elements on one kind of site, as in a solid solution, would usually lower the conductivity, and greatly if their masses differ widely.", "The conductivity is a mean over directions, for the perfect lattice as it is at 0 K, whether or not that survives to this temperature.", "The force constants were fitted to the forces in 142 randomly displaced supercells, with Born charges found by perturbation theory with PBEsol+U, on the crystal as relaxed in that, with a U of 2.8 eV on Cr.", "The forces are those of the antiferromagnetic state that was calculated, at 0 K. Heat that the spins carry is left out, and so is their scattering of phonons. That scattering would lower the lattice's part, above all where the spins are disordered. In our test at 300 K, MnF₂, MnO and MnTe, and NiO and Fe₂O₃ with a U, came out at 0.7 to 1.4 times their measured conductivities, but Cr₂O₃ at 3.4 times.", "The strongest bonds set the cubic forces' share, which says little of a loosely held atom.", "The carriers' medians are weighted by the heat that each mode carries, and that of the free path needn't be the product of the other two. These medians follow whichever modes still carry the heat, so more scattering can raise them.", "Branches are counted from the lowest at each wavevector.", "The phonons' mesh has 275 wavevectors, and a listed mode's share of the heat is that of all its equivalent wavevectors together. The modes nearest Γ also stand for the longer waves that the mesh misses, so their shares, and those of the lowest frequencies, depend on the mesh.", "Tunnelling between branches is in the conductivity, and is left out of the shares of the heat and of the medians.", "An element's sites are numbered in the order in which the structure lists them.", "The heat capacity and the diffusivity too are the vibrations' alone.", "Wavevectors q are in the reciprocal axes of the conventional cell.", "The remaining notes are on the crystal's structure and ground state.", "r²SCAN can choose the wrong magnetic order, or give one to a crystal that really has none."], "caution": "The crystal's structure or ground state is in some doubt; see the notes after the results.", "values": {"conductivity_W_per_m_K": 1.5, "conductivity_by_axis_W_per_m_K": {"a": 1.6, "b": 1.4, "c": 1.4}, "isotopically_pure_conductivity_W_per_m_K": 1.5, "conductivity_in_100_nm_grains_W_per_m_K": 1.0, "conductivity_by_axis_within_one_100_nm_grain_W_per_m_K": {"a": 1.1, "b": 0.95, "c": 0.95}, "frequency_below_which_heat_is_carried_in_100_nm_grains_cm-1": {"50%": 39, "90%": 90}, "percent_of_heat_by_the_lowest_three_branches_in_100_nm_grains": 80, "lattice_thermal_diffusivity_mm2_per_s": 0.92, "isochoric_heat_capacity_MJ_per_m3_K": 1.6, "heat_carriers": {"median_free_path_nm": 52, "median_speed_km_per_s": 2.6, "median_lifetime_ps": 15, "percent_of_heat_capacity_that_carries_half_the_heat": 0.3}, "frequency_below_which_heat_is_carried_cm-1": {"50%": 35, "90%": 67}, "percent_of_heat_by_frequency_cm-1": {"0 to 20": 11, "20 to 40": 52, "40 to 60": 25, "60 to 80": 3, "80 to 100": 3, "100 to 120": 2, "over 120": 3}, "percent_of_heat_by_branch": {"1": 28, "2": 32, "3": 27, "4": 2, "5": 1, "6": 1, "7 to 69": 10}, "modes_that_carry_the_most_heat": [{"branch": 3, "at": "q = (1/11, 0, 0)", "equivalent_wavevectors": 2, "frequency_cm-1": 24, "speed_km_per_s": 4.5, "lifetime_ps": 36, "percent_of_heat": 4.3}, {"branch": 3, "at": "q = (0, 1/5, −1/5)", "equivalent_wavevectors": 2, "frequency_cm-1": 35, "speed_km_per_s": 4.3, "lifetime_ps": 25, "percent_of_heat": 4.0}, {"branch": 3, "at": "q = (0, 0, 1/5)", "equivalent_wavevectors": 2, "frequency_cm-1": 35, "speed_km_per_s": 4.4, "lifetime_ps": 20, "percent_of_heat": 3.5}, {"branch": 1, "at": "q = (1/11, 0, 0)", "equivalent_wavevectors": 2, "frequency_cm-1": 15, "speed_km_per_s": 2.8, "lifetime_ps": 72, "percent_of_heat": 3.4}, {"branch": 3, "at": "q = (0, 1/5, 0)", "equivalent_wavevectors": 2, "frequency_cm-1": 35, "speed_km_per_s": 4.3, "lifetime_ps": 20, "percent_of_heat": 3.2}, {"branch": 2, "at": "q = (1/11, 0, 0)", "equivalent_wavevectors": 2, "frequency_cm-1": 15, "speed_km_per_s": 2.9, "lifetime_ps": 59, "percent_of_heat": 2.9}, {"branch": 2, "at": "q = (0, 1/5, 0)", "equivalent_wavevectors": 2, "frequency_cm-1": 21, "speed_km_per_s": 2.7, "lifetime_ps": 32, "percent_of_heat": 2.2}, {"branch": 2, "at": "q = (0, 0, 1/5)", "equivalent_wavevectors": 2, "frequency_cm-1": 21, "speed_km_per_s": 2.8, "lifetime_ps": 30, "percent_of_heat": 2.1}], "heat_capacity_weighted_anharmonic_linewidth_percent_of_frequency": 2.9, "cubic_forces_at_classical_thermal_displacements_percent_of_harmonic": 18, "four_phonon_percent_of_heat_carrying_phonons_scattering": 11, "tunnelling_percent_of_conductivity": 15}, "structure": {"cell": {"a": 5.85, "b": 10.272, "c": 10.402, "alpha": 119.22, "beta": 90.44, "gamma": 90.03}, "sites": [["La", "1a", 0, 0, 0], ["La", "1a", 0.0014, 0.4138, 0.512], ["La", "1a", 0.0048, 0.8901, 0.409], ["La", "1a", 0.4951, 0.123, 0.7645], ["La", "1a", 0.4971, 0.6466, 0.8694], ["La", "1a", 0.5004, 0.5331, 0.2759], ["Cr", "1a", 0.7343, 0.7674, 0.6369], ["Ge", "1a", 0.0792, 0.4373, 0.9708], ["Ge", "1a", 0.587, 0.0988, 0.3058], ["S", "1a", 0.2143, 0.1021, 0.3088], ["S", "1a", 0.2259, 0.3582, 0.7474], ["S", "1a", 0.2292, 0.2863, 0.0451], ["S", "1a", 0.2288, 0.6631, 0.1139], ["S", "1a", 0.4853, 0.937, 0.8973], ["S", "1a", 0.5051, 0.8471, 0.4843], ["S", "1a", 0.5072, 0.5332, 0.5561], ["S", "1a", 0.707, 0.4335, 0.968], ["S", "1a", 0.7331, 0.8731, 0.1637], ["S", "1a", 0.7343, 0.2473, 0.2279], ["S", "1a", 0.7352, 0.1791, 0.5296], ["S", "1a", 0.963, 0.0017, 0.7235], ["S", "1a", 0.9635, 0.6853, 0.7889], ["S", "1a", 0.9833, 0.6, 0.3789]], "relaxed_in": "r²SCAN", "starting_structure": "a calculated one from the Materials Project"}, "ground_state": {"method": "r²SCAN", "program": "dft", "energy_above_hull_meV_per_atom": 0, "magnetic_order": "antiferromagnetic"}, "notes_on_the_results": {"notes": ["The conductivity would be 14% higher without four-phonon scattering, and unchanged in the relaxation-time approximation.", "Our own correction for the longest sound waves, which phono3py's mesh samples poorly, gives 18% of the conductivity.", "The grains' walls are taken to scatter every phonon. The conductivity in grains includes 0.22 W/(m K) of tunnelling, which was calculated again with the walls' scattering added to the modes' widths. The values by axis within one grain include tunnelling.", "Tunnelling isn't calculated again for the mean values without four-phonon scattering and with one isotope of each element, but is held at 0.22 W/(m K).", "By the fitted force constants, the lowest optical mode at Γ is 53 cm⁻¹, with 84% of its kinetic energy on La (15% on La3 and 14% on La6) and 16% on S; and the lowest mode of the waves that double the cell, at q = (0, 1/2, 0), is 39 cm⁻¹, with 70% of its kinetic energy on La (15% on La1 and 15% on La6) and 22% on S. Under 40 cm⁻¹ the fit can be off by tens of cm⁻¹, and can hide a weak instability. A mode can be low because its atoms are heavy, so these shares needn't show which atom is held most loosely.", "A separate calculation of its harmonic spectrum, by frozen waves, found no imaginary mode at its own wavevectors.", "The remaining notes are on the crystal's structure and ground state.", "The crystal's relaxation began in space group P3 with 23 atoms in the primitive cell, and didn't keep that symmetry.", "Without a U, the gap in r²SCAN of a compound with moments on an open d shell can be several times too narrow."]}, "run_times": {"this_property": ["Drawing of randomly displaced supercells: 15 s on 4 vCPUs (AMD EPYC).", "r²SCAN single point, 144 runs (spin-polarised): from 38 s (138 atoms, 1 k-point) to 7.4 min (230 atoms, 4 k-points) on 16 vCPUs, summing to 6.0 h.", "r²SCAN single point, 2 runs (230 atoms, 2×2×2 k-mesh, spin-polarised): 5.0 to 5.3 min each on 32 vCPUs (Intel Xeon).", "PBEsol+U single point, 3 runs (46 atoms, spin-polarised): from 19 s (12 k-points) to 68 s (48 k-points) on 16 vCPUs (AMD EPYC), summing to 2.0 min.", "PBEsol+U search for the lowest filling of the orbitals (46 atoms, 4 k-points, spin-polarised, light settings): 5.3 min on 4 vCPUs (AMD EPYC).", "PBEsol+U relaxation (46 atoms, 12 k-points, spin-polarised, 8 steps): 1.7 min on 16 vCPUs (AMD EPYC).", "PBEsol+U single point with band energies, 3 runs (46 atoms, 48 k-points, spin-polarised): from 1.8 min (bands at 15 k-points) to 6.9 min (bands at 105 k-points) on 16 vCPUs (AMD EPYC), summing to 12 min.", "PBEsol+U DFPT permittivity and Born charges with their ground state (46 atoms, 3×3×3 k-mesh, further k-points of its own for the field's response, spin-polarised): 6.2 min on 16 vCPUs (AMD EPYC).", "phono3py and FourPhonon, phonon Boltzmann transport with three-phonon scattering and randomly sampled four-phonon processes, after a fit of force constants to given forces (23 atoms, 275 three-phonon q-points): 78 min on 16 vCPUs (Intel Xeon).", "Together these used 128 vCPU-hours."]}}